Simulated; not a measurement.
{"formula": "LuBi3O6", "space_group": "R-3", "property": "vacancy", "of": {"defect": "Lu vacancy", "charge": 0}, "method": {"name": "r²SCAN supercell, relaxed in a fixed cell", "program": "dft", "known_error": "In 25 pure metals the vacancy's energy was 0.3 eV from the measured one on average and up to 1.1 eV off, and five vacancies other than O's in compounds with a gap were 0.2 to 1.1 eV too low; no alloy or metallic compound was checked, and of magnetic compounds only two oxides, whose O vacancies were 0.3 and 0.9 eV too high."}, "notes": ["Only the neutral defect was calculated, though in a crystal with a gap a charged one may cost less.", "An element's sites are numbered in the order in which the structure lists them.", "The values leave out spin–orbit coupling.", "The remaining notes are on the crystal's structure and ground state.", "With spin–orbit coupling a gap in r²SCAN is usually too narrow, so it needn't be nearer the real one than the gap without."], "values": {"formation_energy_with_its_atom_put_in_its_element_eV": null, "element_as": null, "change_of_net_moment_muB": null}, "structure": {"cell": {"a": 10.336, "c": 10.951}, "sites": [["Lu", "3a", 0, 0, 0], ["Lu", "3b", 0, 0, 0.5], ["Bi", "18f", 0.0494, 0.257, 0.2058], ["O", "18f", 0.021, 0.1737, 0.869], ["O", "18f", 0.0526, 0.202, 0.3921]], "relaxed_in": "r²SCAN", "starting_structure": "a calculated one from the Materials Project"}, "ground_state": {"method": "r²SCAN", "program": "dft", "energy_above_hull_meV_per_atom": 67, "magnetic_order": "none"}, "notes_on_the_results": {"notes": ["Its energy isn't settled. Of the 23 atoms over 5.2 Å away, it moves 3 by more than the 0.5 Å that is allowed. The largest such move is O's 0.94 Å, so the supercell may be too small for it, or the crystal unstable. In a supercell of 60 atoms that repeats every 10.3 Å, the calculation gave 9.69 eV for the vacancy on Lu1, against hcp Lu (space group P6_3/mmc, ferromagnetic in r²SCAN, unlike the real metal; the moments lower that metal by about 25 meV per Lu atom). The vacancy is set against the supercell relaxed without it, which lies 0.19 eV under the undistorted crystal. The cell's net moment changed by 1.00 μB. A lone vacancy's energy in this crystal may be very different, so nothing here counts as a value. A learned potential (PET-OMat) gave DFT its first guess. Three further starting structures for DFT, on one of the sites, had a new bond between two of the vacancy's anions, or one anion moved into the empty site. Those gave no clearly lower form.", "The remaining notes are on the crystal's structure and ground state.", "Without spin–orbit coupling, a wide gap in r²SCAN of an oxide of Bi is typically within about 10% of the measured edge of absorption."]}, "run_times": {"this_property": ["The learned potential PET-OMat, relaxations of a supercell with a vacancy (59 atoms, 2 defect positions): 39 s on 16 vCPUs (AMD EPYC).", "r²SCAN relaxation in a fixed cell, 13 runs (9 k-points): from 25 s (59 atoms, 8 steps) to 3.4 min (59 atoms, spin-polarised, 9 steps) on 16 vCPUs (Intel Xeon), summing to 18 min.", "r²SCAN single point, 19 runs: from 10 s to 2.2 min (both of those: 59 atoms, 9 k-points, spin-polarised) on 16 vCPUs, summing to 18 min.", "r²SCAN single point (20 atoms, 27 k-points): 11 s on 4 vCPUs (Intel Xeon Platinum 8488C).", "r²SCAN single point (20 atoms, 54 k-points): 15 s on 4 vCPUs (AMD EPYC).", "Together these used 9.9 vCPU-hours.", "Its runs, timed or not, include those on the perfect crystal, but not any shared ones behind its element's energy."]}}